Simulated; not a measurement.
{"formula": "Ba10SrCa6", "space_group": "C2/m", "property": "electric field gradients and quadrupole couplings", "method": {"name": "r²SCAN", "program": "dft", "known_error": "In our tests on 74 crystals, none a known magnet or with a U, 83 quadrupole couplings lay typically 10% from the measured ones, but small ones can be far off, and in four salts with nearly degenerate d orbitals Fe's Mössbauer splittings were mostly 1.6 to 3 times too large."}, "notes": ["The gradients are for atoms at rest. Vzz is the tensor's principal value of largest size. A coupling is the size of eQVzz/h, for the isotope's tabulated quadrupole moment Q (Stone, IAEA, INDC(NDS)-0833, 2021). A site's number counts its element's sites in the structure's order.", "The gradients are those of the magnetic state, whose order, uneven filling of the orbitals or slight distortion can give a site a gradient or an asymmetry that the structure's symmetry forbids. Where it makes a site's atoms differ, the largest is given. An NQR line leaves out the hyperfine field of that order, which would split it."], "caution": "Some of these results are doubtful; see the notes after them.", "values": {"sites": {"Ba1": {"Vzz_1e21_V_per_m2": 5.55, "asymmetry": 0.69, "Vzz_axis": "at 69° to its shortest bond (to Ca)", "isotope": "137Ba", "quadrupole_coupling_size_MHz": 31.7, "highest_NQR_line_MHz": 17.1}, "Ba2": {"Vzz_1e21_V_per_m2": 2.62, "asymmetry": 0.8, "isotope": "137Ba", "quadrupole_coupling_size_MHz": 14.9, "highest_NQR_line_MHz": 8.22}, "Ba3": {"Vzz_1e21_V_per_m2": 2.69, "asymmetry": 0.37, "isotope": "137Ba", "quadrupole_coupling_size_MHz": 15.3, "highest_NQR_line_MHz": 7.85}, "Ba4": {"Vzz_1e21_V_per_m2": -1.89, "asymmetry": 0.77, "isotope": "137Ba", "quadrupole_coupling_size_MHz": 10.8, "highest_NQR_line_MHz": 5.9}, "Sr": {"Vzz_1e21_V_per_m2": -3.05, "asymmetry": 0.97, "isotope": "87Sr", "quadrupole_coupling_size_MHz": 22.5, "highest_NQR_line_MHz": 3.44}, "Ca1": {"Vzz_1e21_V_per_m2": 0.41, "asymmetry": 0.24, "isotope": "43Ca", "quadrupole_coupling_size_MHz": 0.402, "highest_NQR_line_MHz": 0.086}, "Ca2": {"Vzz_1e21_V_per_m2": -0.57, "asymmetry": 0.71, "isotope": "43Ca", "quadrupole_coupling_size_MHz": 0.565, "highest_NQR_line_MHz": 0.115}}}, "structure": {"cell": {"a": 11.521, "b": 20.741, "c": 8.324, "beta": 92.37}, "sites": [["Ba", "4g", 0, 0.3355, 0], ["Ba", "4h", 0, 0.3305, 0.5], ["Ba", "4i", 0.3046, 0, 0.3326], ["Ba", "8j", 0.1518, 0.149, 0.6659], ["Sr", "2a", 0, 0, 0], ["Ca", "4i", 0.3563, 0, 0.8409], ["Ca", "8j", 0.1726, 0.1762, 0.1551]], "relaxed_in": "r²SCAN", "starting_structure": "a calculated one from the Alexandria database"}, "ground_state": {"method": "r²SCAN", "program": "dft", "energy_above_hull_meV_per_atom": 51, "magnetic_order": "antiferromagnetic"}, "notes_on_the_results": {"notes": ["At Sr, Ca1 and Ca2, a coarser mesh of k-points may change the gradient by up to a quarter, or by 0.04 × 10²¹ V/m² where it is small.", "Where the asymmetry is near 1, Vzz's sign and axis say little.", "The remaining notes are on the crystal's structure and ground state.", "The crystal's relaxation began in space group P-31m with 17 atoms in the primitive cell, and didn't keep that symmetry.", "DFT often gives a metal weak moments that the real one lacks, so this one's may not be real."]}, "run_times": {"this_property": ["r²SCAN single point with electric field gradients, with its SCF unconverged, 2 runs (34 atoms, 56 k-points, spin-polarised): 24 to 48 min each on 16 vCPUs (Intel Xeon).", "r²SCAN single point with electric field gradients (34 atoms, 56 k-points, spin-polarised): 42 min on 32 vCPUs (Intel Xeon).", "r²SCAN single point with electric field gradients (34 atoms, 24 k-points, spin-polarised): 45 min on 16 vCPUs (Intel Xeon).", "Together these used 54 vCPU-hours."]}}